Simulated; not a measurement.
{"material": "P4/mmm MnPt(110) on Fm-3m NiSi₂(110)", "family": "joints between two conductors", "design": {"substrate": "NiSi2", "film": "MnPt", "fit": 1}, "method": "One abrupt interface between two stoichiometric slabs in vacuum, at 0 K, with the film strained to the substrate. Indices are on the axes of each space group's standard setting. Each crystal was relaxed beforehand in r²SCAN+rVV10 in VASP. The learned potential PET-MAD ranked its faces and endings, and with D3 chose the arrangement, and but for magnetic metals and some other magnets set the film's thinning and inner displacements and each slab's far face, which DFT holds as they are. r²SCAN+rVV10 in our DFT code (PAW, 480 eV, dipole correction) relaxed up to 6 Å on each side of the interface, and the same atoms of each slab alone, for up to three pairs of endings. The values are those of the pair with the highest work of separation less the cost of its two cuts, which is the potential's less what the bare slabs gain in DFT.", "check_against_measurements": {"summary": "The works were compared with published values for 30 pairs. The 6 pairs of solid elements, whose values rest on estimated surface energies, were 0.27 J/m² off (root mean square), but the 24 of a metal on a carbide, nitride or boride, mostly measured as liquid drops and then raised by 28% (the median by which the solid metals' calculated surface energies exceed their liquids' measured surface tensions), were 1.3 J/m² too high on average, and their differences hardly beat predicting none (1.15 against 1.26 J/m²). The work functions of 41 faces, nearly all of elements, were 0.31 eV off, and 0.11 eV too low on average. Works between other compounds, and the distance, are unchecked. About a fifth of the library was added after this comparison: most of its magnets, ordered alloys and semimetals, every crystal of over 24 atoms, and those with Pr, Nd or a noble gas.", "properties": {"work of separation": {"bar": "missed, with an error in a change of 1.18 J/m², against a bar of 0.45 and 1.44 for predicting no change", "least_change_taken_as_resolved": "1.45 J/m²"}, "contact potential": {"bar": "missed, with an error in a change of 0.41 eV, against a bar of 0.30 and 0.82 for predicting no change", "least_change_taken_as_resolved": "0.45 eV"}}}, "warnings": ["r²SCAN often makes a magnetic metal's moments too large, as it may MnPt's.", "Nothing tests whether the two crystals would react, or whether this interface could be grown. Other faces, endings or oxygen contents can give very different values."], "substrate": {"formula": "NiSi2", "space_group": "Fm-3m", "lattice_lengths_A": [5.375, 5.375, 5.375], "face": "(110)", "cells_in_the_ending": 1, "outer_planes_before_relaxing": "NiSi₂, NiSi₂ at 1.9 Å", "bare_work_function_eV": 4.73}, "film": {"formula": "MnPt", "space_group": "P4/mmm", "lattice_lengths_A": [2.826, 2.826, 3.649], "face": "(110)", "cells_in_the_ending": 1, "outer_planes_before_relaxing": "MnPt, MnPt at 2.0 Å", "note": "The lattice lengths are the unstrained crystal's, and the bare levels the strained film's.", "bare_work_function_eV": 4.74}, "fit": "3 cells of MnPt(110) on 2 of NiSi₂(110), with [1-10] along [1-10], in 40.9 Å² and 78 atoms; the film is strained by −1.8% and −4.9% in the plane and +3.7% along its normal", "values": {"work_of_separation_J_per_m2": 3.39, "shortest_distance_across_A": 2.38, "contact_potential_eV": 0.01}, "standard_errors": {}, "definitions": {"work_of_separation_J_per_m2": "The energy to part the interface into two relaxed slabs, with the film still strained.", "shortest_distance_across_A": "The shortest distance between an atom of the substrate and one of the film.", "contact_potential_eV": "The film's work function less the substrate's, on the bare faces that join."}, "search": ["the learned potential PET-MAD, with D3's dispersion, relaxed 32 placings, and has a work of separation of 3.72 J/m² for this one", "NiSi₂ ends, before relaxing and in one cell of its face, in NiSi₂, NiSi₂ at 1.9 Å", "MnPt ends, before relaxing and in one cell of its face, in MnPt, MnPt at 2.0 Å", "MnPt's (110) is (100) on the fcc-like axes that are often used for it", "the potential has no spin, and was given V in place of Mn", "in the search, magnetic MnPt kept its bulk's structure throughout"], "other_endings": [], "bonding": "shortest distance across 2.38 Å (Pt–Si, the film's atom first); contacts within 1.17 times their covalent radii and 0.7 Å of both atoms' shortest: Pt–Si 9.8 per nm² at 2.38–2.45 Å, Mn–Ni 4.9 per nm² at 2.54 Å, Mn–Si 9.8 per nm² at 2.63–2.77 Å, Pt–Ni 4.9 per nm² at 2.84–2.85 Å", "magnetism": ["bulk MnPt is antiferromagnetic, with 4.0 µB on Mn, which came lowest from 6 collinear starts in VASP's r²SCAN before it was relaxed, by 72 meV for each magnetic atom; longer and non-collinear orders weren't tried, and the real crystal's may differ", "in our DFT code's spheres, which differ from VASP's, its magnetic atoms nearest the interface have 3.9 to 4.0 µB on Mn, against 4.2 µB on Mn at the bare face; inside the slab they have 3.9 µB on Mn", "MnPt's cells are counted as magnetic ones, and its slab's moments needn't cancel", "with spins started as in the bulk, the joined cell has −0.1 µB, and its parts −0.1"], "moments_of_the_structures_atoms_bohr_magnetons": [-0.0, -0.0, -0.0, -0.0, 0.0, 0.0, -0.0, -0.0, -0.0, 0.01, 0.0, 0.0, -0.0, 0.0, 0.0, 0.04, 0.0, 0.0, 0.09, -0.02, -0.02, -0.0, -0.0, -0.0, -0.0, -0.0, -0.0, -0.0, 0.0, 0.0, -0.0, -0.0, -0.0, -0.0, 0.0, 0.0, -0.02, 0.0, 0.0, 0.09, -0.01, -0.01, -0.09, -4.13, 3.97, 0.04, -0.06, -3.94, 3.92, 0.05, -0.04, -3.87, 3.9, 0.09, -0.09, -4.13, 3.97, 0.04, -0.06, -3.94, 3.93, 0.05, -0.04, -3.92, 4.03, 0.09, -0.09, -4.13, 3.97, 0.04, -0.06, -3.94, 3.92, 0.06, -0.04, -3.87, 3.9, 0.17], "structure": {"cell_A": [[3.8, 0.0, 0.0], [0.0, 10.749, 0.0], [0.0, 0.0, 38.4]], "symbols": "Ni Si Si Ni Si Si Ni Si Si Ni Si Si Ni Si Si Ni Si Si Ni Si Si Ni Si Si Ni Si Si Ni Si Si Ni Si Si Ni Si Si Ni Si Si Ni Si Si Pt Mn Mn Pt Pt Mn Mn Pt Pt Mn Mn Pt Pt Mn Mn Pt Pt Mn Mn Pt Pt Mn Mn Pt Pt Mn Mn Pt Pt Mn Mn Pt Pt Mn Mn Pt", "substrate_atoms": 42, "positions_from_the_learned_potential_A": [[0.0, 0.0, 7.38], [1.9, 1.43, 7.27], [1.9, 3.95, 7.27], [1.9, 2.69, 9.32], [0.0, 4.03, 9.16], [0.0, 1.35, 9.17], [3.8, 0.0, 11.11], [1.9, 1.33, 11.11], [1.9, 4.05, 11.12], [1.9, 2.69, 12.99], [0.0, 4.03, 12.99], [0.0, 1.34, 12.99], [0.0, 0.02, 14.87], [1.9, 1.36, 14.91], [1.9, 4.01, 14.91], [1.86, 2.68, 16.82], [3.78, 4.04, 16.82], [3.78, 1.33, 16.82], [3.75, 10.66, 18.55], [1.98, 1.33, 18.76], [1.97, 4.05, 18.75], [0.0, 5.38, 7.38], [1.9, 6.8, 7.27], [1.9, 9.33, 7.27], [1.9, 8.06, 9.32], [0.0, 9.4, 9.16], [0.0, 6.73, 9.17], [3.8, 5.38, 11.11], [1.9, 6.7, 11.11], [1.9, 9.42, 11.12], [1.9, 8.06, 12.99], [0.0, 9.41, 12.99], [0.0, 6.72, 12.99], [0.0, 5.35, 14.87], [1.9, 6.69, 14.86], [1.9, 9.44, 14.86], [1.93, 8.06, 16.67], [0.0, 9.38, 16.73], [0.0, 6.74, 16.72], [3.74, 5.46, 18.55], [1.76, 6.8, 18.63], [1.78, 9.32, 18.63], [0.64, 6.28, 31.13], [2.54, 4.49, 31.13], [0.64, 4.49, 29.06], [2.54, 6.28, 29.06], [0.64, 6.28, 26.99], [2.54, 4.49, 26.99], [0.64, 4.49, 24.92], [2.54, 6.28, 24.92], [0.64, 6.28, 22.85], [2.54, 4.49, 22.85], [0.64, 4.49, 20.78], [2.54, 6.28, 20.78], [0.64, 9.87, 31.13], [2.54, 8.08, 31.13], [0.64, 8.08, 29.06], [2.54, 9.87, 29.06], [0.64, 9.87, 26.99], [2.54, 8.08, 26.99], [0.64, 8.08, 24.92], [2.54, 9.87, 24.92], [0.64, 9.87, 22.85], [2.54, 8.08, 22.85], [0.64, 8.08, 20.78], [2.54, 9.87, 20.78], [0.64, 2.7, 31.13], [2.54, 0.91, 31.13], [0.64, 0.91, 29.06], [2.54, 2.7, 29.06], [0.64, 2.7, 26.99], [2.54, 0.91, 26.99], [0.64, 0.91, 24.92], [2.54, 2.7, 24.92], [0.64, 2.7, 22.85], [2.54, 0.91, 22.85], [0.64, 0.91, 20.78], [2.54, 2.7, 20.78]], "relaxed_positions_A": [[0.0, 0.0, 7.38], [1.9, 1.43, 7.27], [1.9, 3.95, 7.27], [1.9, 2.69, 9.32], [0.0, 4.03, 9.16], [0.0, 1.35, 9.17], [3.8, 0.0, 11.11], [1.9, 1.33, 11.11], [1.9, 4.05, 11.12], [1.9, 2.69, 12.99], [0.0, 4.03, 12.99], [0.0, 1.34, 12.99], [0.01, 0.02, 14.88], [1.91, 1.36, 14.92], [1.91, 4.02, 14.92], [1.88, 2.69, 16.8], [3.79, 4.02, 16.84], [3.79, 1.35, 16.84], [3.83, 10.69, 18.58], [1.99, 1.32, 18.76], [1.98, 4.05, 18.76], [0.0, 5.38, 7.38], [1.9, 6.8, 7.27], [1.9, 9.33, 7.27], [1.9, 8.06, 9.32], [0.0, 9.4, 9.16], [0.0, 6.73, 9.17], [3.8, 5.38, 11.11], [1.9, 6.7, 11.11], [1.9, 9.42, 11.12], [1.9, 8.06, 12.99], [0.0, 9.41, 12.99], [0.0, 6.72, 12.99], [0.01, 5.36, 14.88], [1.92, 6.69, 14.88], [1.92, 9.43, 14.88], [1.97, 8.06, 16.71], [0.05, 9.39, 16.77], [0.05, 6.73, 16.77], [3.83, 5.43, 18.58], [1.91, 6.74, 18.64], [1.92, 9.38, 18.64], [0.53, 6.28, 31.2], [2.43, 4.48, 31.2], [0.53, 4.48, 29.13], [2.43, 6.28, 29.13], [0.53, 6.28, 27.06], [2.43, 4.48, 27.06], [0.53, 4.49, 25.0], [2.44, 6.27, 25.0], [0.55, 6.28, 22.95], [2.42, 4.47, 22.91], [0.49, 4.47, 20.89], [2.46, 6.3, 20.92], [0.53, 9.86, 31.2], [2.43, 8.07, 31.2], [0.53, 8.07, 29.13], [2.43, 9.86, 29.13], [0.53, 9.86, 27.06], [2.43, 8.07, 27.06], [0.54, 8.07, 25.0], [2.44, 9.86, 25.0], [0.55, 9.85, 22.95], [2.45, 8.07, 22.93], [0.54, 8.07, 20.65], [2.46, 9.83, 20.92], [0.53, 2.69, 31.2], [2.43, 0.9, 31.2], [0.53, 0.9, 29.13], [2.43, 2.69, 29.13], [0.53, 2.69, 27.06], [2.43, 0.9, 27.06], [0.53, 0.9, 25.0], [2.42, 2.69, 25.0], [0.51, 2.69, 22.94], [2.42, 0.91, 22.91], [0.49, 0.92, 20.89], [2.37, 2.69, 20.75]], "largest_force_eV_per_A": 0.054}, "run_times": ["structure search with the learned potential PET-MAD and D3 (78 atoms): 99 s on 16 vCPUs (Intel Xeon).", "r²SCAN+rVV10 relaxation of a slab in our DFT code, 3 runs (36 to 78 atoms): 51 to 665 s each on 16 vCPUs (AMD EPYC, Intel Xeon).", "r²SCAN+rVV10 single point of a slab in our DFT code, 3 runs (36 to 78 atoms): 36 to 432 s each on 16 vCPUs (AMD EPYC, Intel Xeon)."]}